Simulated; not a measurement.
{"formula": "MgAl(HPO4)(PO4)·2H2O", "space_group": "P2_1", "property": "a calculation that gave no result", "of": {"calculation": "Bader's analysis"}, "method": {"name": "Bader's analysis, for the crystal as relaxed in r²SCAN", "program": "dft"}, "notes": ["The remaining notes are on the crystal's structure and ground state.", "The gap in r²SCAN is typically 20 to 30% too narrow, by our tests."], "structure": {"cell": {"a": 4.986, "b": 7.767, "c": 9.933, "beta": 102.92}, "sites": [["Mg", "2a", 0.0132, -0.0058, 0.3484], ["Al", "2a", 0.2249, 0.5403, 0.1265], ["H", "2a", 0.249, 0.1447, 0.1678], ["H", "2a", 0.25, 0.7367, 0.8297], ["H", "2a", 0.2484, 0.8252, 0.6893], ["H", "2a", 0.2847, 0.2741, 0.4934], ["H", "2a", 0.4143, 0.9739, 0.2054], ["P", "2a", 0.3087, 0.2571, 0.9201], ["P", "2a", 0.3614, 0.6092, 0.4353], ["O", "2a", 0.1129, 0.1029, 0.8838], ["O", "2a", 0.1583, 0.7379, 0.7327], ["O", "2a", 0.2106, 0.7767, 0.4128], ["O", "2a", 0.2337, 0.0281, 0.1996], ["O", "2a", 0.238, 0.4775, 0.5165], ["O", "2a", 0.252, 0.3377, 0.054], ["O", "2a", 0.2853, 0.3826, 0.8035], ["O", "2a", 0.3297, 0.149, 0.4823], ["O", "2a", 0.3942, 0.6851, 0.0372], ["O", "2a", 0.3983, 0.5234, 0.2989]], "relaxed_in": "r²SCAN", "starting_structure": "a calculated one from the Materials Cloud three-dimensional crystals database, as copied in the data set Massive Atomic Diversity"}, "ground_state": {"method": "r²SCAN", "program": "dft", "energy_above_hull_meV_per_atom": 8, "magnetic_order": "none"}, "notes_on_the_results": {"notes": ["The DFT code has no result, since this run didn't finish."]}, "run_times": {"this_calculation": ["r²SCAN single point with Bader charges, stopped by an error, 3 runs (38 atoms, 108 k-points): 3.2 to 3.8 min each on 16 vCPUs (AMD EPYC), summing to 11 min."]}}